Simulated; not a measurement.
{"formula": "ScPd9Cu2", "space_group": "P4/mmm", "property": "optical response and colour of a metal", "method": {"name": "r²SCAN", "program": "dft", "known_error": "In our tests on 21 metals, its reflectance near 633 nm missed the measured one by 4 percentage points in the median, but by 19 to 28 in copper, TiN and AuAl₂, and in an earlier test by 38 in VN."}, "notes": ["The spectrum is that of independent particles, without local fields or spin–orbit coupling. The free electrons' damping isn't calculated, but taken as 0.1 eV. The transitions between bands are smeared by 0.1 eV, and their lifetimes, which would smooth peaks and dips, are left out.", "A reflectance is a flat surface's at normal incidence, and the colour is that of its mirror reflection in daylight. They and ε are means over polarisations. The film is free-standing and has that mean ε, and the sunlight is AM1.5G. The sphere is far smaller than the wavelength, and a value for a range is a mean over photon energy.", "The lowest plasmon is taken as the first energy at which ε₁ rises through zero with an ε₂ under 2, or under 5 if that zero is sharp. The strongest peak of energy loss can lie far higher. Over 8 eV ε₁ often grazes zero, so the plasmon can be many eV wide, and another zero could have counted. Its energy hasn't been tested against measurement."], "structure": {"cell": {"a": 3.897, "c": 11.595}, "sites": [["Sc", "1a", 0, 0, 0], ["Pd", "1c", 0.5, 0.5, 0], ["Pd", "2e", 0, 0.5, 0.5], ["Pd", "2h", 0.5, 0.5, 0.3367], ["Pd", "4i", 0, 0.5, 0.1741], ["Cu", "2g", 0, 0, 0.3395]], "relaxed_in": "r²SCAN", "starting_structure": "a calculated one from the Alexandria database"}, "values": {"unscreened_plasma_energy_of_free_electrons_eV": 4.43, "least_unscreened_plasma_energy_over_polarisations_eV": 4.06, "polarisation_of_plasmon_and_onset": "across c", "lowest_plasmon_eV": 8.33, "interband_onset_eV": null, "reflectance_percent": {"450 nm": 60, "550 nm": 58, "633 nm": 63, "650 nm": 65}, "permittivity_at_633_nm": {"ε1": -9.0, "ε2": 18}, "interband_ε2": {"0.5 eV": 131, "0.75 eV": 61, "1 eV": 40, "1.25 eV": 34, "1.5 eV": 28, "2 eV": 17, "3 eV": 11, "5 eV": 6.5}, "plasmonic_quality_−ε1/ε2_at_633_nm": 0.5, "colour_CIELAB": {"L*": 81, "a*": 3, "b*": 0, "C*": 3}, "sunlight_absorbed_by_an_opaque_piece_percent": 33, "daylight_through_a_10_nm_film_percent": 24, "width_of_hyperbolic_range_eV": 0.0, "absorption_of_a_small_sphere_in_water_um2_per_um3": {"400 to 700 nm": 17, "700 to 1350 nm": 4.1}, "mean_interband_ε2_from_800_to_2500_nm": 52}, "ground_state": {"method": "r²SCAN", "program": "dft", "energy_above_hull_meV_per_atom": 25, "magnetic_order": "none"}, "notes_on_the_results": {"notes": ["The free electrons' plasma energy is 4.43 eV (4.6 across c and 4.1 along c). The plasmon is given for light polarised across c, where the crystal conducts best. With the transitions between bands, the lowest plasmon lies at 8.33 eV, where that polarisation's ε₁ rises through zero and ε₂, with the free electrons' part, is 1.8.", "For light polarised across c, the ε₂ of the transitions between bands is already over 1 at 0.3 eV, the lowest energy that is looked at, so no onset is given. A clear window, in which it stays under 1 just above the plasmon, is looked for only where the plasmon lies under 5 eV.", "The absorption of a small sphere of it in water has no strong, clear peak between 0.5 and 5 eV, but rises to 83 μm² per μm³ by 5 eV. The sphere's plasmon needs ε₁ near −3.5 and a small ε₂."]}, "run_times": {"this_property": ["r²SCAN single point with independent-particle optics (12 atoms, 324 k-points, 162-point k-mesh for the optics, 212 bands, k·p interpolation between the k-points): 4.8 min on 4 vCPUs (Intel Xeon)."]}}